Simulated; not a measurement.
{"formula": "HfZn2", "space_group": "Fd-3m", "property": "relaxed structure and ground state", "method": {"name": "HSEsol", "program": "dft", "in_general": "The crystal is relaxed with density functional theory in a plane-wave PAW code, using HSEsol, a hybrid of PBEsol with a quarter of exact exchange at short range, with spin. DFT starts from a learned potential's guess (PET-MAD or PET-OMat) where that lies near the starting structure, and from the starting structure too where the guess goes far. A few collinear magnetic orders are tried wherever a moment survives, and the relaxation keeps the starting symmetry unless such an order lowers it. All this is at 0 K, for perfectly ordered crystals, without zero-point energy, spin–orbit coupling, a Hubbard U or long-range dispersion forces. Here r²SCAN relaxes each crystal first and searches its magnetic orders. HSEsol then relaxes it again on a coarser k-mesh, and its energy is corrected to the usual mesh by the change that r²SCAN shows between the two. In HSE06, where we tested it, that leaves an error of about 2 meV per atom in an insulator, and up to 20 in a metal. Where both functionals give a crystal no moments and a gap of over 0.15 eV, and r²SCAN shows that the coarser mesh displaces its structure, that is corrected in the same way.", "caveats": ["In a magnetic alloy or element, HSEsol has several states of the d orbitals, and one of lower symmetry may lie below this one. In our tests in HSE06 one did in four of eight such metals, by 0.04 to 0.21 eV per atom.", "HSEsol keeps HSE06's screening length, which HSE06's authors chose partly by its agreement with 13 solids' measured band gaps."]}, "notes": ["In a magnetic alloy or element, HSEsol has several states of the d orbitals, and one of lower symmetry may lie below this one. In our tests in HSE06 one did in four of eight such metals, by 0.04 to 0.21 eV per atom.", "HSEsol began from r²SCAN's result, and ran on a coarser k-mesh. Its energy is corrected to the usual mesh by the change that r²SCAN shows between the two, which in a metal leaves it uncertain by 5 to 20 meV per atom."], "structure": {"origin_choice": 2, "cell": {"a": 7.275}, "sites": [["Hf", "8a", 0.125, 0.125, 0.125], ["Zn", "16d", 0.5, 0.5, 0.5]], "relaxed_in": "HSEsol", "starting_structure": "a measured one from the Crystallography Open Database", "before_relaxation": {"space_group": "Fd-3m", "origin_choice": 2, "cell": {"a": 7.32}, "sites": [["Hf", "8a", 0.125, 0.125, 0.125], ["Zn", "16d", 0.5, 0.5, 0.5]]}}, "values": {"volume_Å3_per_atom": 16.04, "density_g_per_cm3": 10.67, "formation_energy_eV_per_atom": -0.249, "band_gap_eV": 0.0, "magnetic_order": "ferromagnetic", "net_spin_moment_μB_per_formula_unit": 1.06, "largest_atomic_spin_moment_μB": 0.59}, "measured": ["Measured at an unlisted temperature: a = 7.320 Å (Zeitschrift für Naturforschung B 36, 1547, 1981; COD 7221109). The relaxed volume is 1.8% smaller."], "notes_on_the_results": {"notes": ["Relaxed HfZn₂: space group Fd-3m, 6 atoms in the primitive cell, 16.04 Å³ per atom, 10.67 g/cm³", "Neighbours: Hf has 12 Zn at 3.02 Å and 4 Hf at 3.15 Å. Zn has 6 Zn at 2.57 Å and 6 Hf at 3.02 Å [icosahedron].", "Formation energy: −0.249 eV per atom, from hcp Hf (space group P6_3/mmc) and hcp Zn (space group P6_3/mmc).", "Magnetism: ferromagnetic, with a net moment of 1.06 μB per formula unit (μ₀M = 0.256 T). The moments within atomic spheres, whose radii are about 0.4 of each atom's shortest bond and so grow with it, are Hf 0.59 μB. This order is the lowest that a search in r²SCAN found from seven collinear starts. In r²SCAN itself, the best order with opposed spins lies 40 meV per Hf above parallel spins.", "r²SCAN had relaxed the crystal to 16.12 Å³ per atom.", "Band gap (HSEsol): none, so it is a metal."]}, "run_times": {"this_calculation": ["r²SCAN single point, 13 runs: from 7 s (6 atoms, 7×7×7 k-mesh, light settings) to 59 s (12 atoms, 256 k-points, spin-polarised, light settings) on 4 vCPUs (Intel Xeon), summing to 6.6 min.", "r²SCAN single point, 4 runs (spin-polarised): from 19 s (24 atoms, 108 k-points, light settings) to 58 s (24 atoms, 240 k-points) on 16 vCPUs (AMD EPYC), summing to 2.5 min.", "r²SCAN relaxation (6 atoms, 432 k-points, spin-polarised, 4 steps): 55 s on 4 vCPUs (Intel Xeon).", "r²SCAN relaxation, 2 runs (spin-polarised): 42 s (12 atoms, 196 k-points, 7 steps) and 2.8 min (24 atoms, 108 k-points, 6 steps) on 16 vCPUs (AMD EPYC).", "HSEsol single point, 2 runs (spin-polarised): 70 s (6 atoms, 128 k-points) and 2.7 min (12 atoms, 64 k-points) on 16 vCPUs (AMD EPYC).", "HSEsol relaxation, 2 runs (spin-polarised): 2.2 min (6 atoms, 128 k-points, 4 steps) and 9.7 min (12 atoms, 64 k-points, 6 steps) on 16 vCPUs (AMD EPYC).", "Together these used 6.3 vCPU-hours."]}}